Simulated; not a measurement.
{"formula": "NbO2F", "space_group": "Imma", "property": "refractive index and optical absorption", "method": {"name": "r²SCAN by independent particles, moved to HSE06's gap, without excitons, local fields, phonons or spin–orbit coupling", "program": "dft", "known_error": "In our tests on 54 crystals with direct gaps over 1.2 eV, it missed the refractive index measured below the gap by 3% on average, while Abbe numbers were about a quarter too high, and absorption near the edge was often only half the measured."}, "notes": ["The onsets share the error of HSE06's gap. In our tests on 25 oxides of early transition metals to which it gave 2 to 4 eV, HSE06 missed the measured gap, mostly an edge of absorption, by 0.4 eV on average, and was usually too wide.", "Coordinates of k are in the reciprocal axes of the conventional cell.", "The remaining notes are on the crystal's structure and ground state.", "The gap in r²SCAN is typically 20 to 30% too narrow, by our tests."], "values": {"refractive_index_at_long_wavelengths": 2.03, "electronic_permittivity": 4.13, "refractive_index_at_589_nm": 2.12, "refractive_index_at_589_nm_by_polarisation": {"along a": 2.33, "along b": 2.05, "along c": 1.96}, "birefringence_at_long_wavelengths": 0.323, "birefringence_at_589_nm": 0.376, "abbe_number": 16, "onset_of_direct_absorption_at_1_per_μm_eV": 3.61, "onset_above_band_gap_eV": 0.12, "onset_of_direct_absorption_at_10_per_μm_eV": 4.09, "direct_absorption_at_589_nm_per_μm": 0, "efficiency_of_an_ideal_solar_cell_0.5_μm_thick_by_direct_absorption_percent": 0.8}, "structure": {"cell": {"a": 7.622, "b": 16.919, "c": 5.669}, "sites": [["Nb", "4e", 0, 0.25, 0.3202], ["Nb", "8h", 0, 0.0826, 0.7709], ["O", "4a", 0, 0, 0], ["O", "4c", 0.25, 0.25, 0.25], ["O", "8g", 0.25, 0.5797, 0.25], ["O", "8h", 0, 0.1664, 0.5264], ["F", "4b", 0, 0, 0.5], ["F", "8h", 0, 0.1647, 0.0153]], "relaxed_in": "r²SCAN", "starting_structure": "a calculated one from the Materials Project"}, "ground_state": {"method": "r²SCAN", "program": "dft", "energy_above_hull_meV_per_atom": 78, "magnetic_order": "none"}, "notes_on_the_results": {"notes": ["Every transition is moved up by 0.97 eV, which makes the least direct gap 3.52 eV, as in HSE06. The band gap in HSE06 is 3.48 eV, and without phonons nothing is absorbed between the two.", "The transition across r²SCAN's least direct gap, at a point near k = (0.24, 0, 0), is forbidden or nearly so: its Kane energy 2|p|²/m is under 0.01 eV. The first transition at that point whose mean Kane energy is 1 eV or more lies 0.80 eV higher.", "Some polarisation reaches 1 per μm at 3.59 eV, and at 3.89 eV all of them do, a spread of 0.30 eV. By axis, it is first reached at 3.89 eV along a, 3.60 eV along b and 3.59 eV along c.", "Up to 11 eV, the mean ε₂, smoothed by 0.1 eV, has peaks of 7.0 at 6.1 eV and 3.1 at 10.2 eV.", "The remaining notes are on the crystal's structure and ground state.", "The crystal lies 78 meV per atom above another structure of this formula, one from our own calculations in space group P3_121."]}, "run_times": {"this_property": ["HSE06 single point with band energies (24 atoms, 32 k-points, bands at 8 k-points): 20 s on 16 vCPUs (AMD EPYC).", "r²SCAN single point with independent-particle optics (24 atoms, 48 k-points, 203 bands, k·p interpolation between the k-points): 3.0 min on 4 vCPUs (Intel Xeon).", "r²SCAN single point with independent-particle optics (24 atoms, 48 k-points, 1 k-point for the optics, 69 empty bands): 39 s on 4 vCPUs (Intel Xeon).", "Together these used 20 vCPU-minutes."]}}